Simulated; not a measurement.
{"formula": "Cr7C3", "space_group": "P2_12_12_1", "property": "relaxed structure and ground state", "method": {"name": "r²SCAN0", "program": "dft", "in_general": "The crystal is relaxed with density functional theory in a plane-wave PAW code, using r²SCAN0, a hybrid of r²SCAN with a quarter of exact exchange, with spin. DFT starts from a learned potential's guess (PET-MAD or PET-OMat) where that lies near the starting structure, and from the starting structure too where the guess goes far. A few collinear magnetic orders are tried wherever a moment survives, and the relaxation keeps the starting symmetry unless such an order lowers it. All this is at 0 K, for perfectly ordered crystals, without zero-point energy, spin–orbit coupling, a Hubbard U or long-range dispersion forces. Here r²SCAN relaxes each crystal first and searches its magnetic orders. r²SCAN0 then relaxes it again on a coarser k-mesh, and its energy is corrected to the usual mesh by the change that r²SCAN shows between the two. In HSE06, where we tested it, that leaves an error of about 2 meV per atom in an insulator, and up to 20 in a metal. Where both functionals give a crystal no moments and a gap of over 0.15 eV, and r²SCAN shows that the coarser mesh displaces its structure, that is corrected in the same way."}, "caution": "Some of these results are doubtful; see the notes after them.", "values": {"volume_Å3_per_atom": 11.41, "density_g_per_cm3": 5.82, "formation_energy_eV_per_atom": 0.294, "band_gap_eV": 0.89, "least_direct_gap_eV": 1.19, "magnetic_order": "ferrimagnetic", "net_spin_moment_μB_per_formula_unit": 4.0, "largest_atomic_spin_moment_μB": 3.12}, "structure": {"cell": {"a": 4.883, "b": 7.451, "c": 12.542}, "sites": [["Cr", "4a", 0.0587, 0.0753, 0.4436], ["Cr", "4a", 0.074, 0.4393, 0.4422], ["Cr", "4a", 0.0816, 0.2643, 0.6225], ["Cr", "4a", 0.1868, 0.769, 0.5484], ["Cr", "4a", 0.2171, 0.7305, 0.3379], ["Cr", "4a", 0.2294, 0.9463, 0.7437], ["Cr", "4a", 0.2454, 0.4143, 0.2307], ["C", "4a", 0.0159, 0.4922, 0.8862], ["C", "4a", 0.0335, 0.7382, 0.1882], ["C", "4a", 0.0713, 0.0567, 0.9125]], "relaxed_in": "r²SCAN0", "starting_structure": "a measured one from the Crystallography Open Database", "before_relaxation": {"space_group": "Pnma", "cell": {"a": 4.526, "b": 7.01, "c": 12.142}, "sites": [["Cr", "4c", 0.057, 0.25, 0.126], ["Cr", "4c", 0.25, 0.25, 0.706], ["Cr", "4c", 0.261, 0.25, 0.916], ["Cr", "8d", 0.056, 0.064, 0.311], ["Cr", "8d", 0.25, 0.065, 0.521], ["C", "4c", 0.459, 0.25, 0.062], ["C", "8d", 0.028, 0.029, 0.842]]}}, "measured": ["The calculation began from the structure of COD 1009019 (Annales de Chimie (Paris) 5, 461, 1970)."], "notes_on_the_results": {"notes": ["Relaxed Cr₇C₃: space group P2_12_12_1, 40 atoms in the primitive cell, 11.41 Å³ per atom, 5.82 g/cm³", "The crystal began in space group Pnma with 40 atoms in the primitive cell, and lost some of that symmetry.", "Neighbours: Cr1 has 3 C (1 at 2.09, 1 at 2.10 and 1 at 2.25 Å) and 10 Cr at 2.65 to 2.99 Å. Cr2 has 3 C (1 at 2.14, 1 at 2.18 and 1 at 2.28 Å) and 11 Cr at 2.61 to 3.02 Å [1 more C at 3.01 Å]. Cr3 has 3 C (1 at 2.05, 1 at 2.09 and 1 at 2.34 Å, the nearest two 103° apart) and 11 Cr at 2.61 to 3.02 Å. Cr4 has 3 C (1 at 2.08, 1 at 2.10 and 1 at 2.45 Å, the nearest two 103° apart) and 10 Cr at 2.66 to 2.96 Å. Cr5 has 3 C (1 at 2.08, 1 at 2.11 and 1 at 2.20 Å) and 12 Cr at 2.63 to 3.08 Å. Cr6 has 4 C (3 at 2.05 to 2.40 and 1 at 2.71 Å) and 11 Cr at 2.60 to 3.01 Å. Cr7 has 4 C at 2.15 to 2.68 Å and 10 Cr at 2.60 to 2.90 Å. C1 has 7 Cr at 2.05 to 2.38 Å. C2 has 8 Cr (6 at 2.05 to 2.28 and 2 at 2.68 to 2.71 Å). C3 has 8 Cr at 2.08 to 2.45 Å.", "Formation energy: 0.294 eV per atom, from antiferromagnetic bcc Cr (space group Im-3m) and graphite (space group P6_3/mmc).", "Magnetism: undecided, since the lowest states are too close to rank with confidence. One has opposed spins and no net moment, and the results here are for another, which is ferrimagnetic, with a net moment of 4.00 μB per formula unit (μ₀M = 0.409 T). That doubt is from r²SCAN's search. Spins are opposed in all of the Cr6–Cr7 pairs at 2.60 Å and in all of the Cr2–Cr3 pairs at 2.61 Å. The moments within atomic spheres, whose radii are about 0.4 of each atom's shortest bond and so grow with it, are Cr3 2.75, Cr4 −2.72, Cr5 2.83, Cr2 −2.89, Cr1 2.85, Cr7 3.11, Cr6 −2.73, C2 −0.24, C1 0.03, C3 0.05 μB. This order is the lowest that a search in r²SCAN found from 87 collinear starts. r²SCAN0 didn't give both parallel and opposed spins in states that can be compared, so no energy between orders is given.", "A second start, with a U on the open shells, didn't converge in at least one of the states that were compared. So a lower state may have been missed, which can lie 0.2 eV per atom below this one.", "r²SCAN0 began from the starting structure, and ran on a coarser k-mesh. r²SCAN makes this crystal a metal, unlike r²SCAN0, so it can't correct the energy for that mesh, which may leave it off by a few meV per atom.", "r²SCAN had relaxed the crystal to 9.35 Å³ per atom.", "The first relaxation, in r²SCAN, ended with no gap, so r²SCAN0 was also started from the starting structure. That start ended 75 meV per atom lower. The second one's result is given.", "Band gap (r²SCAN0): 0.89 eV, from the top of the valence bands at Γ in the majority spin to the bottom of the conduction bands at a point near k = (0, 0.33, 0) in the other. At their nearest, the two edges' k-points lie 0.28 Å⁻¹ apart. The least direct gap within one spin is 1.19 eV, at a point near k = (0, 0.19, 0). Here k is in the reciprocal axes of the conventional cell. On this structure r²SCAN has no gap."]}, "run_times": {"this_calculation": ["The learned potential PET-OMat, first guess at the structure, which DFT may not use (40 atoms): 16 s on 4 vCPUs (AMD EPYC).", "r²SCAN single point, 18 runs (40 atoms, spin-polarised): from 7.0 min to 82 min (both of those: 120 k-points, light settings) on 4 vCPUs, summing to 13 h.", "r²SCAN single point, 90 runs (spin-polarised): from 3.0 min to 94 min (both of those: 40 atoms, 108 k-points, light settings) on 32 vCPUs, summing to 17 h.", "r²SCAN single point, 53 runs (spin-polarised): from 91 s (40 atoms, 108 k-points, light settings) to 36 min (40 atoms, 120 k-points, light settings) on 16 vCPUs, summing to 8.4 h.", "r²SCAN single point, 19 runs (spin-polarised, light settings): from 24 s to 7.6 min (both of those: 40 atoms, 120 k-points) on one H100 GPU, summing to 50 min.", "r²SCAN relaxation, 5 runs (spin-polarised): from 8 s (40 atoms, 112 k-points, 6 steps) to 15 s (40 atoms, 112 k-points, 10 steps) on one H100 GPU, summing to 59 s.", "r²SCAN relaxation, 3 runs (40 atoms, spin-polarised): from 4.5 min (96 k-points, 10 steps) to 8.3 min (120 k-points, 17 steps) on 16 vCPUs, summing to 18 min.", "r²SCAN single point, 11 runs (40 atoms): from 48 s (120 k-points, light settings) to 13 min (120 k-points, spin-polarised, light settings) on 4 vCPUs, summing to 53 min.", "r²SCAN single point, 25 runs: from 23 s (40 atoms, 108 k-points, light settings) to 9.1 min (40 atoms, 120 k-points, spin-polarised, light settings) on 16 vCPUs, summing to 67 min.", "r²SCAN single point, 3 runs (40 atoms, spin-polarised): from 6 s (240 k-points) to 9 s (120 k-points, light settings) on one H100 GPU, summing to 23 s.", "r²SCAN single point, with its SCF unconverged, 53 runs (spin-polarised): from 6.3 min (40 atoms, 180 k-points) to 54 min (40 atoms, 108 k-points, light settings) on 16 vCPUs, summing to 19 h.", "r²SCAN single point, with its SCF unconverged, 12 runs (40 atoms, spin-polarised, light settings): from 13 min (80 k-points) to 99 min (120 k-points) on 4 vCPUs, summing to 9.5 h.", "r²SCAN0 single point, 5 runs (40 atoms, spin-polarised): from 64 min (30 k-points) to 4.6 h (54 k-points) on 32 vCPUs (AMD EPYC), summing to 15 h.", "r²SCAN0 single point (40 atoms, 30 k-points, spin-polarised): 90 min on 16 vCPUs (AMD EPYC).", "r²SCAN0 single point, with its SCF unconverged, 6 runs (40 atoms, spin-polarised): from 8.6 min (30 k-points) to 2.7 h (54 k-points) on 32 vCPUs, summing to 3.7 h.", "r²SCAN0 relaxation, 6 runs (40 atoms, spin-polarised): from 3.2 min (30 k-points, 2 steps) to 54 min (54 k-points, 18 steps) on 32 vCPUs, summing to 2.3 h.", "r²SCAN0 single point (40 atoms, 30 k-points, spin-polarised): 8.9 min on 32 vCPUs (AMD EPYC).", "r²SCAN0 single point (40 atoms, 30 k-points, spin-polarised): 5.2 min on 16 vCPUs (AMD EPYC).", "r²SCAN0 relaxation, 2 runs (40 atoms, spin-polarised, 9 steps): 73 min (18 k-points) and 3.3 h (30 k-points) on 32 vCPUs (AMD EPYC).", "r²SCAN single point with band energies, 3 runs (40 atoms, 210 k-points, spin-polarised): from 2.1 min (bands at 10 k-points) to 3.9 min (bands at 126 k-points) on 16 vCPUs (AMD EPYC), summing to 8.3 min.", "r²SCAN0 single point with band energies (40 atoms, 30 k-points, bands at 9 k-points, spin-polarised): 9.0 min on 32 vCPUs (Intel Xeon).", "Together these used 1941 vCPU-hours and 52 min of an H100."]}}